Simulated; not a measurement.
{"formula": "ZrTa2N", "space_group": "P4/nmm", "property": "electric field gradients and quadrupole couplings", "method": {"name": "r²SCAN", "program": "dft", "known_error": "In our tests on 74 crystals, 83 quadrupole couplings of various elements lay typically 10% from the measured ones, and within 25% four times in five, though small ones can be far off."}, "notes": ["The gradients are for atoms at rest. Vzz is the tensor's principal value of largest size. A coupling is the size of eQVzz/h, for the isotope's tabulated quadrupole moment Q (Stone, IAEA, INDC(NDS)-0833, 2021). A site's number counts its element's sites in the structure's order.", "Spin–orbit coupling is left out, which can move the gradients at and beside Ta. In our tests it moved some heavy elements' by next to nothing, and Bi's in Bi₂Se₃ by over half."], "caution": "Some of these results are doubtful; see the notes after them.", "structure": {"origin_choice": 2, "cell": {"a": 3.323, "c": 11.156}, "sites": [["Zr", "2c", 0.25, 0.25, 0.0991], ["Ta", "2c", 0.25, 0.25, 0.4263], ["Ta", "2c", 0.25, 0.25, 0.7122], ["N", "2c", 0.25, 0.25, 0.8998]], "relaxed_in": "r²SCAN", "starting_structure": "a calculated one from the Alexandria database"}, "values": {"sites": {"Zr": {"Vzz_1e21_V_per_m2": -7.3, "asymmetry": 0.0, "isotope": "91Zr", "quadrupole_coupling_size_MHz": 31.1, "highest_NQR_line_MHz": 9.32}, "Ta1": {"Vzz_1e21_V_per_m2": 9.41, "asymmetry": 0.0, "isotope": "181Ta", "quadrupole_coupling_size_MHz": 721, "highest_NQR_line_MHz": 155}, "Ta2": {"Vzz_1e21_V_per_m2": -24.6, "asymmetry": 0.0, "isotope": "181Ta", "quadrupole_coupling_size_MHz": 1888, "highest_NQR_line_MHz": 405}, "N": {"Vzz_1e21_V_per_m2": -2.2, "asymmetry": 0.0, "Vzz_axis": "along c (along its bonds to Ta and Zr)", "isotope": "14N", "quadrupole_coupling_size_MHz": 1.09, "highest_NQR_line_MHz": 0.815}}}, "ground_state": {"method": "r²SCAN", "program": "dft", "energy_above_hull_meV_per_atom": 36, "magnetic_order": "none"}, "notes_on_the_results": {"notes": ["By Löwdin's projections, N's p orbital along the axis of Vzz holds 1.44 electrons, and the two across it 1.39 each on average. These counts move charge from anions to cations, so they compare only between sites with like neighbours, and to about 0.03 electron. In our tests an imbalance of under 0.2 electron followed the gradient poorly.", "At Zr, Ta1 and Ta2, a coarser mesh of k-points may change the gradient by up to a quarter, or by 0.04 × 10²¹ V/m² where it is small."]}, "run_times": {"this_property": ["r²SCAN single point with electric field gradients (8 atoms, 3,240 k-points): 9 s on 16 vCPUs (AMD EPYC).", "r²SCAN single point with electric field gradients (8 atoms, 1,536 k-points): 15 s on 4 vCPUs (AMD EPYC).", "r²SCAN single point (8 atoms, 726 k-points): 11 s on 4 vCPUs (AMD EPYC).", "Together these used 4.1 vCPU-minutes."]}}